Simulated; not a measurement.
{"material": "amorphous InGaZnO₄", "defect": "As in place of Ga", "method": "These results are calculated by density functional theory, in the hybrid HSE06 unless a key names another functional. The film is modelled by 6 periodic cells, with no surface, which were chosen from 8 for a low energy and a wide gap. First the learned potential PET-MAD-S 1.6 quenched them from the melt at about 60 K/ps, with springs to keep hot anions from pairing. r²SCAN then aged each by keeping whichever of over 100 local disturbances lowered it, and r²SCAN+rVV10 relaxed it to zero stress. Plain r²SCAN then relaxed its atoms once more. Each site is a random Ga atom of a cell. The film only relaxes about the defect, and isn't melted or annealed with it, so an impurity that was there during growth may be bonded otherwise. Our plane-wave PAW DFT code relaxed each charge at fixed volume and spin, first in r²SCAN (500 eV) from distorted starts and from the neighbouring charges' structures, and then in HSE06 (450 eV) from the best of those, at the k-point (¼, ¼, ¼), with Γ too for the band edges. Spin–orbit coupling and zero-point motion are left out. Charged cells have Kumagai and Oba's correction, and vertical levels that of Gake et al., both in our own code, with the film's dielectric constants from perturbation theory in r²SCAN, at Γ in one to three of its cells.", "known_error": "In our tests, mostly on vacancies, H and main-group guests in oxides and nitrides, a site's thermodynamic level in HSE06 moved by 0.05 eV in VASP at the same structures (root mean square), by 0.2 in a cell four times as large, and by 0.2 with 60% more starts, which moved a mean of six sites by 0.1. Most hardly moved, and a few by 1 eV or more. Those starts moved HSE06's vertical levels by 0.4 eV, and formation energies in both HSE06 and r²SCAN by 0.2, apart from two sites in Si₃N₄. Where we compared them, HSE06's gaps of such cells lay from about 1.5 eV under measured ones (SiO₂ and AlN) to about 1 over (Nb₂O₅), so whether a level near an edge is in a real film's gap isn't settled.", "check_against_measurements": "In HSE06, eleven vertical levels in amorphous oxides were 0.9 eV from measured absorption, photoemission and detrapping energies (root mean square), which misses our bar of 0.6, though an absorption also has the attraction that these leave out. The error in a change was 1.2 eV, against 2.1 for predicting none. HSE06's thermodynamic levels in two silicate glasses failed against redox potentials in melts: under 80% of pairs were in order, and changes were worse than predicting none. A melt compensates each charge and these cells don't, and the errors follow the defect's charge, by about 1 eV for each unit.", "definitions": "A level is the Fermi level at which two relaxed charges are equal in energy, whatever barrier lies between them. A vertical level keeps the atoms of its first charge, and has no attraction between electron and hole. Each method's edges are its own highest filled and lowest empty levels of the same cell with nothing added. They can be tail states, and they and the film's own traps can lie on the miscoordinated atoms that a fast quench leaves. U is the level at which a charge gains an electron less that at which it loses one. It is given only at sites where every carrier is on or beside the defect, and the spin on the As changes in both steps with no bond between anions made or broken, so its mean needn't be the difference of the mean levels. A carrier counts as spread if under about half of it lies in a sphere of 15 atoms' volume. So small a cell can't hold a shallow, hydrogen-like state. A state with no unpaired electron is spin-restricted. Each method has its own state of each charge, which is the lowest that it found, except that one with a spread carrier has to be 0.7 eV lower to count, and one with a carrier trapped elsewhere 0.5 eV. Charges that weren't tried can be lower, as the film itself can trap further carriers. A bond is any contact within 0.45 Å of the covalent radii's sum that no third atom bridges at over 80°. Formation energies have the Fermi level at the method's own valence edge, and exchange atoms with black As and α-Ga. They leave out what the glass itself gained, where undoing the defect shows a gain. If the As held all the change, its formal valence would be the charge plus 3. An atom's spin or share is that in its Voronoi cell.", "charges_tried": ["+2", "+1", "0", "−1"], "site": "6 of 6", "place_angstrom": [1.64, 10.48, 9.37], "bonds_of_the_Ga_that_was_there_in_r2scan": "O at 1.82, O at 1.87, O at 1.90, O at 1.91 Å", "the_host_cells_atoms_by_number_of_bonds_in_r2scan": {"Ga": {"4": 10, "5": 4, "6": 1}, "In": {"5": 8, "6": 7}, "O": {"3": 29, "4": 31}, "Zn": {"3": 1, "4": 10, "5": 4}}, "structure_before_relaxing_made_from_the_r2scan_host": {"lattice_angstrom": [[10.852, 0.009, 0.116], [0.005, 11.096, 0.023], [0.115, 0.02, 10.898]], "positions_angstrom": {"Ga1": [1.98, 8.16, 0.97], "Ga2": [5.51, 4.21, 3.62], "Ga3": [10.78, 1.68, 2.45], "Ga4": [3.16, 4.22, 8.77], "Ga5": [2.85, 0.72, 4.8], "Ga6": [7.01, 8.14, 6.9], "Ga7": [9.15, 3.21, 10.74], "Ga8": [-0.01, 5.17, 2.72], "Ga9": [3.76, 7.09, 9.47], "Ga10": [5.55, 5.18, 7.57], "Ga11": [4.86, 7.73, 2.02], "Ga12": [4.9, 6.99, 5.09], "Ga13": [3.97, 1.52, 7.95], "Ga14": [0.06, 2.41, 5.04], "In15": [0.74, 5.44, 10.12], "In16": [9.33, 0.13, 10.84], "In17": [3.83, 9.48, 6.91], "In18": [6.89, 8.58, 10.39], "In19": [1.81, 6.89, 6.87], "In20": [9.7, 8.4, 8.48], "In21": [9.42, 7.43, 0.89], "In22": [0.25, 2.29, 8.01], "In23": [10.63, 9.72, 3.07], "In24": [7.03, 9.74, 2.78], "In25": [8.84, 0.07, 5.67], "In26": [7.78, 1.88, 2.81], "In27": [2.65, 11.22, 1.82], "In28": [6.36, 1.34, 10.68], "In29": [6.59, 5.05, 0.94], "O30": [7.24, 0.03, 4.24], "O31": [2.4, 2.44, 8.46], "O32": [6.36, 2.83, 1.26], "O33": [9.89, 6.07, 4.13], "O34": [5.69, 9.21, 1.35], "O35": [6.45, 10.56, 9.72], "O36": [4.61, 5.48, 9.2], "O37": [4.25, 0.77, 0.54], "O38": [7.52, 0.29, 1.38], "O39": [4.84, 8.38, 10.06], "O40": [3.23, 7.75, 5.34], "O41": [2.32, 6.85, 10.66], "O42": [8.4, 1.73, 9.76], "O43": [2.53, 4.11, 10.57], "O44": [-0.14, 0.96, 6.41], "O45": [4.26, 1.05, 6.19], "O46": [8.71, 8.5, 2.8], "O47": [10.74, 3.49, 9.83], "O48": [7.59, 7.55, 8.59], "O49": [2.96, 8.03, 8.11], "O50": [9.97, 6.67, 9.68], "O51": [7.92, 4.44, 10.33], "O52": [2.38, 10.36, 5.8], "O53": [7.41, 1.24, 6.77], "O54": [4.79, 6.08, 1.21], "O55": [9.07, 9.21, 10.45], "O56": [1.63, 5.49, 5.31], "O57": [1.62, 2.02, 1.53], "O58": [10.26, 9.62, 5.09], "O59": [10.41, 0.04, 1.59], "O60": [4.02, 0.57, 3.37], "O61": [1.85, 5.41, 2.53], "O62": [0.33, 8.14, 1.71], "O63": [2.05, 2.44, 4.96], "O64": [2.31, 9.88, 11.06], "O65": [9.35, 2.55, 1.52], "O66": [4.03, 3.65, 2.54], "O67": [5.84, 9.59, 6.77], "O68": [3.09, 8.12, 2.42], "O69": [3.36, 10.88, 8.65], "O70": [6.24, 2.58, 4.07], "O71": [5.53, 6.85, 6.8], "O72": [7.85, 7.39, 5.49], "O73": [10.42, 3.55, 6.54], "O74": [10.58, 7.14, 6.85], "O75": [5.79, 7.75, 3.66], "O76": [4.19, 3.95, 7.16], "O77": [1.3, 11.23, 3.43], "O78": [8.48, 9.68, 7.24], "O79": [10.24, 5.44, 1.14], "O80": [9.61, 1.44, 4.08], "O81": [7.25, 4.56, 7.67], "O82": [7.41, 6.98, 0.69], "O83": [0.5, 0.83, 9.68], "O84": [4.46, 5.23, 4.71], "O85": [0.61, 9.52, 8.22], "O86": [7.01, 5.08, 3.0], "O87": [1.76, 5.32, 8.25], "O88": [5.48, 2.07, 8.86], "O89": [0.21, 3.41, 3.37], "Zn90": [6.93, 10.81, 7.91], "Zn91": [4.45, 10.25, 10.31], "Zn92": [3.23, 5.01, 1.14], "Zn93": [7.74, 6.73, 3.68], "Zn94": [10.51, 5.32, 5.87], "Zn95": [1.59, 2.38, 10.54], "Zn96": [7.19, 2.69, 8.01], "Zn97": [9.67, 7.8, 5.23], "Zn98": [2.2, 3.36, 3.05], "Zn99": [2.99, 4.13, 5.66], "Zn100": [5.96, 1.13, 5.34], "Zn101": [0.63, 10.22, 6.4], "Zn102": [4.82, 1.91, 2.2], "Zn103": [8.26, 5.74, 8.96], "Zn104": [2.43, 6.71, 3.83], "As105": [1.64, 10.48, 9.37]}}, "gap_in_hse06_ev": 2.77, "gap_in_r2scan_ev": 1.54, "levels": [{"charges": "+2/+1", "above_valence_edge_in_hse06_ev": 3.01, "below_conduction_edge_in_hse06_ev": -0.24, "above_valence_edge_in_r2scan_ev": 1.83, "notes_on_hse06": ["Here it lies above the conduction edge, so charge +1 is at best metastable."]}, {"charges": "+1/0", "above_valence_edge_in_hse06_ev": 1.37, "below_conduction_edge_in_hse06_ev": 1.4, "above_valence_edge_in_r2scan_ev": 0.67}, {"charges": "0/−1", "above_valence_edge_in_hse06_ev": 3.68, "below_conduction_edge_in_hse06_ev": -0.91, "above_valence_edge_in_r2scan_ev": 2.58, "notes_on_hse06": ["Here it lies above the conduction edge, so charge −1 is at best metastable."]}, {"charges": "+2/0", "above_valence_edge_in_hse06_ev": 2.19, "below_conduction_edge_in_hse06_ev": 0.58, "above_valence_edge_in_r2scan_ev": 1.25}], "vertical_levels": [{"from_charge": "+1", "to_charge": "+2", "above_valence_edge_in_hse06_ev": 0.51, "below_conduction_edge_in_hse06_ev": 2.25}, {"from_charge": "+1", "to_charge": "0", "above_valence_edge_in_hse06_ev": 3.09, "below_conduction_edge_in_hse06_ev": -0.32, "notes_on_hse06": ["Here it lies within the conduction band."]}, {"from_charge": "0", "to_charge": "+1", "above_valence_edge_in_hse06_ev": 0.15, "below_conduction_edge_in_hse06_ev": 2.62}, {"from_charge": "−1", "to_charge": "0", "above_valence_edge_in_hse06_ev": 1.73, "below_conduction_edge_in_hse06_ev": 1.04}], "u_by_charge_in_hse06_ev": {"+1": -1.64, "0": 2.31}, "states_in_hse06": [{"charge": "+2", "unpaired_electrons": 0, "lowest_of_the_charges_tried_at_fermi_levels": "below 2.19 eV", "formation_energy_in_r2scan_ev": -0.33, "correction_included_in_hse06_ev": 0.38, "bonds_of_the_added_As": "O at 1.66, O at 1.68, O at 1.70, O at 1.77 Å", "unpaired_electrons_tried_in_either_method": [0], "starts": {"HSE06": 1, "r²SCAN": 14}, "largest_force_ev_per_angstrom": 0.015, "relaxed_positions_of_atoms_that_moved_over_0.15_angstrom": {"Ga1": [1.81, 7.49, 1.45], "Ga3": [10.66, 1.7, 2.3], "Ga4": [3.32, 4.23, 8.81], "Ga5": [3.23, 0.71, 4.97], "Ga6": [7.07, 8.29, 6.9], "Ga9": [3.66, 7.12, 9.62], "Ga10": [5.57, 5.44, 7.61], "Ga12": [4.94, 7.16, 5.07], "In15": [0.69, 5.28, 10.09], "In16": [8.82, -0.05, 11.0], "In17": [3.91, 9.19, 7.09], "In18": [6.85, 8.49, 10.27], "In19": [1.81, 6.75, 6.92], "In21": [9.35, 7.33, 0.77], "In23": [10.33, 9.65, 2.91], "In24": [6.85, 9.78, 2.89], "In27": [2.65, 10.71, 2.04], "In28": [6.23, 1.49, 10.67], "O31": [2.48, 2.58, 7.95], "O32": [6.17, 2.9, 1.26], "O35": [6.53, 10.63, 9.86], "O36": [4.66, 5.59, 9.28], "O37": [4.02, 0.82, 0.53], "O38": [7.22, 0.38, 1.55], "O39": [4.84, 8.46, 9.78], "O41": [2.33, 6.61, 10.81], "O42": [8.33, 1.63, 9.9], "O43": [2.75, 3.82, 10.57], "O45": [4.47, 1.34, 6.18], "O46": [8.51, 8.49, 2.65], "O47": [10.62, 3.45, 9.7], "O49": [2.76, 7.97, 8.24], "O52": [2.67, 10.42, 6.0], "O53": [7.52, 1.31, 6.88], "O56": [1.65, 5.18, 5.52], "O57": [1.62, 1.66, 1.76], "O58": [10.1, 9.56, 5.0], "O59": [10.16, 0.07, 1.51], "O61": [1.81, 5.88, 2.5], "O62": [0.17, 8.18, 1.54], "O63": [2.06, 2.2, 4.94], "O64": [2.29, 9.86, 10.86], "O65": [9.25, 2.69, 1.56], "O67": [5.85, 9.73, 6.86], "O68": [3.11, 8.55, 2.14], "O71": [5.47, 7.11, 6.83], "O72": [7.76, 7.51, 5.41], "O75": [5.67, 8.02, 3.64], "O76": [4.29, 4.2, 7.16], "O77": [1.23, 10.6, 3.48], "O81": [7.23, 4.7, 7.62], "O82": [7.38, 6.88, 0.52], "O83": [1.12, 0.98, 9.69], "O84": [4.52, 5.44, 4.59], "O85": [0.64, 9.73, 8.48], "O87": [1.84, 5.27, 8.38], "O89": [0.35, 3.47, 3.34], "Zn90": [6.98, 10.9, 8.03], "Zn91": [4.57, 10.17, 10.61], "Zn95": [2.47, 1.97, 10.89], "Zn96": [7.06, 2.86, 7.91], "Zn98": [2.23, 2.98, 3.12], "Zn99": [2.76, 3.69, 6.11], "Zn100": [6.19, 1.24, 5.41], "Zn101": [0.91, 10.31, 5.44], "Zn104": [2.68, 6.09, 4.18]}}, {"charge": "+1", "unpaired_electrons": 1, "carriers": "on or beside the defect", "formation_energy_in_r2scan_ev": 1.5, "correction_included_in_hse06_ev": 0.08, "bonds_of_the_added_As": "O at 1.72, O at 1.74, O at 1.74, O at 2.19 Å", "atoms_with_most_spin": [{"atom": "As105", "spin": 0.37}, {"atom": "O85", "spin": 0.19, "from_the_added_atom_angstrom": 1.7, "bonds": "As at 1.74, In at 2.15, In at 2.46 Å"}, {"atom": "O69", "spin": 0.18, "from_the_added_atom_angstrom": 2.2, "bonds": "Ga at 1.86, Zn at 2.08, In at 2.15, As at 2.19 Å"}], "other_minima": [{"uncorrected_energy_over_this_in_hse06_ev": 0.05, "unpaired_electrons": 1}], "unpaired_electrons_tried_in_either_method": [1], "starts": {"HSE06": 2, "r²SCAN": 23}, "largest_force_ev_per_angstrom": 0.02, "relaxed_positions_of_atoms_that_moved_over_0.15_angstrom": {"Ga1": [1.77, 7.47, 1.47], "Ga3": [10.72, 1.68, 2.31], "Ga4": [3.34, 4.29, 8.8], "Ga5": [3.32, 0.66, 5.01], "Ga6": [7.04, 8.34, 6.83], "Ga9": [3.51, 7.16, 9.52], "Ga10": [5.56, 5.54, 7.57], "Ga12": [4.77, 7.24, 5.04], "Ga13": [4.11, 1.58, 7.94], "Ga14": [0.14, 2.27, 5.03], "In15": [0.66, 5.32, 10.06], "In16": [9.13, -0.15, 10.84], "In17": [4.01, 9.39, 7.42], "In18": [6.72, 8.48, 10.23], "In21": [9.25, 7.29, 0.8], "In22": [0.44, 2.22, 8.01], "In23": [10.35, 9.61, 2.92], "In24": [6.86, 9.79, 2.76], "In25": [8.98, 0.04, 5.74], "In27": [2.68, 10.7, 2.02], "In29": [6.5, 4.95, 0.86], "O31": [2.55, 2.64, 7.93], "O34": [5.63, 9.16, 1.17], "O36": [4.63, 5.7, 9.23], "O37": [4.1, 0.87, 0.57], "O38": [7.37, 0.31, 1.43], "O39": [4.72, 8.53, 9.59], "O40": [2.96, 7.57, 5.21], "O41": [2.27, 6.66, 10.79], "O42": [8.49, 1.53, 9.87], "O43": [2.8, 3.83, 10.54], "O44": [0.04, 0.8, 6.36], "O45": [4.53, 1.44, 6.16], "O46": [8.47, 8.42, 2.64], "O47": [10.65, 3.49, 9.66], "O49": [2.59, 8.11, 8.18], "O51": [7.82, 4.21, 10.24], "O52": [2.76, 10.36, 6.04], "O53": [7.6, 1.35, 6.83], "O55": [8.76, 9.0, 10.51], "O56": [1.67, 5.08, 5.54], "O57": [1.68, 1.65, 1.75], "O58": [10.15, 9.5, 5.0], "O59": [10.26, 0.03, 1.53], "O60": [4.1, 0.44, 3.37], "O61": [1.8, 5.8, 2.44], "O62": [0.12, 8.11, 1.56], "O63": [2.11, 2.14, 4.94], "O64": [2.31, 9.96, 10.9], "O67": [5.89, 9.82, 6.77], "O68": [3.08, 8.52, 2.15], "O69": [3.61, 11.06, 8.72], "O71": [5.36, 7.22, 6.78], "O73": [10.46, 3.38, 6.53], "O75": [5.65, 8.02, 3.62], "O76": [4.34, 4.24, 7.15], "O77": [1.26, 10.55, 3.47], "O80": [9.75, 1.4, 4.0], "O81": [7.22, 4.81, 7.59], "O82": [7.32, 6.74, 0.3], "O83": [1.19, 1.06, 9.7], "O84": [4.55, 5.46, 4.58], "O85": [-0.03, 9.95, 9.25], "O87": [1.91, 5.4, 8.4], "O88": [5.54, 2.25, 8.88], "O89": [0.39, 3.42, 3.34], "Zn90": [7.04, 10.94, 7.98], "Zn93": [7.58, 6.83, 3.63], "Zn94": [10.5, 5.15, 5.9], "Zn95": [2.57, 1.96, 10.86], "Zn96": [7.1, 2.95, 7.84], "Zn97": [9.65, 7.67, 5.29], "Zn98": [2.28, 2.94, 3.13], "Zn99": [2.84, 3.63, 6.11], "Zn100": [6.25, 1.22, 5.38], "Zn101": [1.01, 10.24, 5.4], "Zn104": [2.66, 5.92, 4.13]}}, {"charge": "0", "unpaired_electrons": 0, "carriers": "on or beside the defect", "lowest_of_the_charges_tried_at_fermi_levels": "above 2.19 eV", "formation_energy_in_r2scan_ev": 2.17, "bonds_of_the_added_As": "O at 1.78, O at 1.78, O at 1.86 Å", "unpaired_electrons_tried_in_either_method": [0, 2], "starts": {"HSE06": 1, "r²SCAN": 32}, "largest_force_ev_per_angstrom": 0.025, "relaxed_positions_of_atoms_that_moved_over_0.15_angstrom": {"Ga1": [2.0, 8.04, 1.25], "Ga5": [3.07, 0.91, 4.98], "Ga11": [4.88, 7.58, 2.12], "In16": [8.89, -0.01, 10.86], "In23": [10.42, 9.77, 2.9], "In24": [6.9, 9.73, 2.87], "In27": [2.53, 11.32, 1.99], "O30": [7.13, -0.06, 4.38], "O35": [6.85, 10.58, 9.89], "O38": [7.32, 0.32, 1.53], "O39": [4.9, 8.54, 9.82], "O40": [3.24, 7.75, 5.54], "O45": [4.36, 1.25, 6.28], "O46": [8.61, 8.54, 2.69], "O49": [2.8, 8.07, 8.23], "O52": [2.56, 10.41, 5.65], "O59": [10.22, 0.07, 1.38], "O61": [1.78, 5.26, 2.49], "O64": [2.69, 9.73, 11.69], "O67": [5.8, 9.61, 6.92], "O68": [3.13, 7.73, 2.66], "O69": [3.09, 10.88, 8.49], "O76": [4.24, 4.09, 7.17], "O77": [0.95, 11.36, 3.35], "O80": [9.42, 1.46, 4.08], "O83": [0.67, 0.8, 9.41], "O84": [4.38, 5.32, 4.62], "O85": [0.55, 9.7, 7.87], "Zn91": [4.48, 10.05, 10.94], "Zn100": [6.07, 1.22, 5.44], "Zn101": [0.74, 10.33, 6.0], "Zn104": [2.49, 6.41, 3.92], "As105": [1.49, 10.32, 9.25]}}, {"charge": "−1", "unpaired_electrons": 1, "carriers": "on or beside the defect", "formation_energy_in_r2scan_ev": 4.75, "correction_included_in_hse06_ev": 0.08, "bonds_of_the_added_As": "O at 1.78, O at 1.79 Å", "atoms_with_most_spin": [{"atom": "As105", "spin": 0.68}], "unpaired_electrons_tried_in_either_method": [1], "starts": {"HSE06": 1, "r²SCAN": 18}, "largest_force_ev_per_angstrom": 0.007, "relaxed_positions_of_atoms_that_moved_over_0.15_angstrom": {"Ga1": [1.96, 8.09, 1.14], "Ga5": [3.18, 0.96, 5.0], "Ga13": [4.16, 1.56, 8.0], "In16": [8.99, 0.06, 10.69], "In17": [3.84, 9.42, 7.1], "In23": [10.37, 9.76, 2.89], "In24": [6.88, 9.82, 2.81], "In27": [2.59, 11.18, 2.04], "O31": [2.51, 2.34, 8.6], "O35": [6.86, 10.64, 9.82], "O37": [4.09, 0.99, 0.48], "O38": [7.32, 0.37, 1.45], "O39": [4.91, 8.47, 9.84], "O40": [3.17, 7.8, 5.55], "O42": [8.27, 1.87, 9.83], "O45": [4.48, 1.48, 6.2], "O46": [8.56, 8.56, 2.72], "O49": [2.83, 8.04, 8.27], "O52": [2.63, 10.56, 5.86], "O58": [10.23, 9.55, 4.95], "O59": [10.16, 0.08, 1.4], "O64": [2.66, 9.77, 11.52], "O68": [3.04, 7.86, 2.63], "O69": [4.09, 10.92, 8.57], "O77": [0.99, 11.25, 3.34], "O83": [-0.12, 0.52, 9.25], "O84": [4.38, 5.35, 4.63], "O85": [0.5, 9.45, 7.74], "O88": [5.51, 2.34, 8.97], "Zn91": [4.21, 10.21, 10.38], "Zn95": [2.69, 2.18, 10.69], "Zn96": [7.33, 2.7, 8.15], "Zn100": [6.19, 1.3, 5.41], "Zn101": [0.8, 10.28, 5.92], "Zn104": [2.43, 6.53, 3.93], "As105": [1.08, 10.28, 9.21]}}]}